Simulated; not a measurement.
{"formula": "HgP2", "space_group": "P6_3/mmc", "property": "quasiparticle band gap", "method": {"name": "G₀W₀ from r²SCAN, without phonons or spin–orbit coupling, but for the values that name the coupling", "program": "dft", "known_error": "In our tests on 16 semiconductors with heavy atoms, none an oxide, G₀W₀ from r²SCAN missed the measured band gap by 0.2 eV on average without spin–orbit coupling, and by 0.13 with it."}, "notes": ["For the gap with spin–orbit coupling, each band edge is moved as the coupling moves it in r²SCAN.", "The DFT code gives the quasiparticle levels, and our own scripts extrapolate them in plane waves and k-points and interpolate them onto a denser mesh of k-points.", "Coordinates of k are in the reciprocal axes of the conventional cell."], "caution": "The crystal's structure or ground state is in some doubt; see the notes after the results.", "structure": {"cell": {"a": 3.264, "c": 14.633}, "sites": [["Hg", "2b", 0, 0, 0.25], ["P", "4f", "1/3", "2/3", 0.042]], "relaxed_in": "r²SCAN+rVV10", "starting_structure": "a calculated one from the Alexandria database"}, "values": {"band_gap_eV": 0.76, "gap_type": "indirect", "valence_top_at": "K", "conduction_bottom_at": "near k = (0.5, 0, 0.33)", "least_direct_gap_eV": 0.93, "least_direct_gap_at": "K", "numerical_error_eV": 0.11, "quasiparticle_weight_at_valence_top": 0.77, "quasiparticle_weight_at_conduction_bottom": 0.78, "gap_between_the_same_states_in_r²SCAN_eV": 0.45, "gap_between_the_same_states_with_bare_exchange_eV": 3.4, "band_gap_with_spin_orbit_eV": 0.69, "least_direct_gap_with_spin_orbit_eV": 0.91}, "ground_state": {"method": "r²SCAN+rVV10", "program": "dft", "energy_above_hull_meV_per_atom": 38, "band_gap_eV": 0.38, "band_gap_with_spin_orbit_eV": 0.35, "magnetic_order": "none"}, "notes_on_the_results": {"notes": ["G₀W₀ starts from r²SCAN without rVV10, whose gap on this structure is 0.40 eV.", "In r²SCAN+rVV10 the conduction-band bottom lies elsewhere, at a point near k = (0.35, 0, 0). G₀W₀ puts the band there 0.06 eV above its own bottom.", "On 128 k-points, with the screening and the empty bands cut off at 100 eV, G₀W₀'s gap is an unconverged 0.57 eV. Extrapolating the mesh, from 72 and 128 points, changes that by +0.03 eV. Extrapolating the basis, by runs with harder PAW files and cutoffs of up to 260 eV on a coarser mesh, and by a remainder that is fitted to higher cutoffs in small cells, changes it by +0.15 eV. An edge lies between the mesh's points, where the correction is interpolated. The numerical error is about ±0.11 eV, mostly from interpolating between the mesh's k-points.", "The remaining notes are on the crystal's structure and ground state.", "Another structure of this formula, one built by analogy with a form of CdP₂, in space group Pna2_1, lies 34 meV per atom below the crystal."]}, "run_times": {"this_property": ["G₀W₀@r²SCAN quasiparticle energies with their ground state, 5 runs (6 atoms): from 8 s (9 k-points, 336 bands, 100 eV screening cutoff) to 25 s (9 k-points, 1,315 bands, 260 eV screening cutoff) on 4 vCPUs (AMD EPYC), summing to 74 s.", "G₀W₀@r²SCAN quasiparticle energies with their ground state (6 atoms, 128 k-points, 336 bands, 100 eV screening cutoff): 15 s on 16 vCPUs (AMD EPYC).", "r²SCAN+rVV10 single point with band energies, 2 runs (6 atoms, 300 k-points): 5 s (bands at 8 k-points) and 6 s (bands at 1 k-point) on 4 vCPUs (AMD EPYC).", "r²SCAN single point, 2 runs (6 atoms): 5 s (98 k-points) and 7 s (432 k-points) on 4 vCPUs (AMD EPYC).", "r²SCAN single point with band energies, 3 runs (6 atoms, 300 k-points): from 4 s (bands at 10 k-points) to 7 s (bands at 98 k-points) on 4 vCPUs, summing to 17 s.", "r²SCAN+SOC single point with band energies (6 atoms, 128 k-points, with a search for the band edges over many further k-points): 6 s on 16 vCPUs (AMD EPYC).", "r²SCAN single point with band energies (6 atoms, 300 k-points, bands at 1 k-point): 6 s on 4 vCPUs (AMD EPYC).", "Together these used 14 vCPU-minutes."]}}